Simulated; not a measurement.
{"formula": "Ba2FeO3Br", "space_group": "P4/nmm", "property": "band gap", "method": {"name": "HSE06, without phonons or spin–orbit coupling", "program": "dft", "known_error": "In our tests on 44 magnetic insulators of 3d metals, HSE06 missed the measured gap, mostly an edge of absorption, by 0.7 eV on average, and was usually too wide."}, "notes": ["Whether the gap is direct is judged in the zone of the magnetic cell, which is twice as large as the crystal's primitive cell and folds its bands.", "Excitations within a partly filled d shell can absorb light far below this gap.", "The remaining notes are on the crystal's structure and ground state.", "r²SCAN+U+rVV10 can choose the wrong magnetic order, or give one to a crystal that really has none."], "structure": {"origin_choice": 2, "cell": {"a": 4.062, "c": 15.767}, "sites": [["Ba", "2c", 0.25, 0.25, 0.0921], ["Ba", "2c", 0.25, 0.25, 0.3309], ["Fe", "2c", 0.25, 0.25, 0.8026], ["O", "2c", 0.25, 0.25, 0.9222], ["O", "4f", 0.75, 0.25, 0.2178], ["Br", "2c", 0.25, 0.25, 0.5768]], "relaxed_in": "r²SCAN+U+rVV10 (U = 2.5 eV on Fe)", "starting_structure": "a calculated one from the Materials Project"}, "values": {"band_gap_eV": 3.84, "gap_type": "direct", "least_direct_gap_eV": 3.84, "sizes_of_the_largest_moments_within_atomic_spheres_μB": {"Fe": 3.8, "O": 0.22}}, "ground_state": {"method": "r²SCAN+U+rVV10", "program": "dft", "energy_above_hull_meV_per_atom": 0, "band_gap_eV": 2.84, "magnetic_order": "antiferromagnetic"}, "run_times": {"this_property": ["HSE06 single point with band energies (28 atoms, 18 k-points, bands at 8 k-points, spin-polarised): 59 s on 16 vCPUs (Intel Xeon)."]}}